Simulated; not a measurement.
{"formula": "Ba3Fe2PtO9", "space_group": "P6_3mc", "property": "band gap", "method": {"name": "HSE06, without phonons or spin–orbit coupling", "program": "dft", "known_error": "In our tests on 44 magnetic insulators of 3d metals, HSE06 missed the measured gap, mostly an edge of absorption, by 0.7 eV on average, and was usually too wide."}, "notes": ["HSE06 with spin–orbit coupling isn't set up here for magnets.", "Spin–orbit coupling, which is left out, may change this gap.", "The remaining notes are on the crystal's structure and ground state.", "The ground state's band edges weren't searched for again with spin–orbit coupling, so its gap with that may be too wide. The ground state's two gaps alone don't show whether spin–orbit coupling has inverted the bands.", "r²SCAN+U can choose the wrong magnetic order, or give one to a crystal that really has none."], "caution": "Some of these results are doubtful; see the notes after them.", "values": {"band_gap_eV": 0.95, "gap_type": "direct", "valence_top_at": "L", "conduction_bottom_at": "L", "least_direct_gap_eV": 0.95, "band_gap_with_spin_orbit_eV": null, "sizes_of_the_largest_moments_within_atomic_spheres_μB": {"Fe": 3.86, "O": 0.13, "Pt": 0.11}}, "structure": {"cell": {"a": 5.699, "c": 14.095}, "sites": [["Ba", "2a", 0, 0, 0], ["Ba", "2b", "1/3", "2/3", 0.1617], ["Ba", "2b", "1/3", "2/3", 0.8377], ["Fe", "2a", 0, 0, 0.2518], ["Fe", "2b", "1/3", "2/3", 0.5978], ["Pt", "2b", "1/3", "2/3", 0.4081], ["O", "6c", 0.1655, 0.8345, 0.3262], ["O", "6c", 0.1719, 0.8281, 0.6647], ["O", "6c", 0.483, 0.517, 0.5021]], "relaxed_in": "r²SCAN+U (U = 2.5 eV on Fe)", "starting_structure": "a guess, made by putting other elements into another crystal's structure, and relaxing or resizing it with learned potentials"}, "ground_state": {"method": "r²SCAN+U", "program": "dft", "energy_above_hull_meV_per_atom": 0, "band_gap_eV": 0.22, "band_gap_with_spin_orbit_eV": 0.13, "magnetic_order": "antiferromagnetic"}, "notes_on_the_results": {"notes": ["HSE06 can hold up moments and open a false gap in a compound of a 4d or 5d metal that is really a metal, as many ruthenates and molybdates are."]}, "run_times": {"this_property": ["HSE06 single point with band energies, 2 runs (30 atoms, 32 k-points, spin-polarised): 3.2 min (bands at 3 k-points) and 3.5 min (bands at 5 k-points) on 16 vCPUs (AMD EPYC).", "PBEsol+U single point (30 atoms, 9 k-points, spin-polarised): 16 s on 4 vCPUs (AMD EPYC).", "HSE06 single point (30 atoms, 32 k-points, spin-polarised): 1.8 min on 16 vCPUs (AMD EPYC).", "Together these used 2.3 vCPU-hours."]}}